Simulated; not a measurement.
{"formula": "TbIr2Si2", "space_group": "I4/mmm", "property": "surface energy and work function", "of": {"face": "(1 0 1)", "termination": "Si, with Ir at 0.48 Å beneath it as cut"}, "method": {"name": "r²SCAN on a slab", "program": "our DFT code", "known_error": "In our r²SCAN tests, work functions were 0.2 eV too low on average and up to 0.7 (37 faces of 16 crystals), and five elements' mean surface energies within 21% of measurement; compounds' are untested."}, "notes": ["The surface stress is rough: in our test on one face of a metal, it went from 0.8 to 1.9 N/m with the mesh and the thickness.", "The slab is bare and stoichiometric. A learned potential (PET-OMat) chose its cut and starting positions, from which r²SCAN relaxed it. A reconstruction may have been missed, and no other thickness was tried.", "The values leave out spin–orbit coupling.", "The remaining notes are on the crystal's structure and ground state.", "Tb is calculated as trivalent, with its 4f electrons held in the core, so their moment and levels are left out. Its PAW file is pslibrary's, regenerated with an added f projector that was set by agreement with VASP.", "The ground state's values with spin–orbit coupling are our DFT code's without it, plus the changes that VASP finds in r²SCAN, since our DFT code can't add it with our PAW files that hold 4f electrons in the core."], "caution": "The crystal's structure or ground state is in some doubt; see the notes after the results.", "values": {"surface_energy_J_per_m2": 2.19, "work_function_eV": 4.83, "tensile_surface_stress_averaged_over_directions_N_per_m": 0.6, "outer_atoms_move_out_from_slab_middle_A": {"Si": 0.22}}, "structure": {"cell": {"a": 4.063, "c": 9.941}, "sites": [["Tb", "2a", 0, 0, 0], ["Ir", "4d", 0, 0.5, 0.25], ["Si", "4e", 0, 0, 0.3777]], "relaxed_in": "r²SCAN", "starting_structure": "a measured one from the Crystallography Open Database", "slab": {"atoms": 20, "thickness_A": 15.0, "surface_cell": {"a": 4.06, "b": 5.74, "gamma": 110.7}}}, "ground_state": {"method": "r²SCAN", "program": "our DFT code", "energy_above_hull_meV_per_atom": 0, "magnetic_order_without_4f_moments": "none"}, "notes_on_the_results": {"notes": ["The cut breaks 18.3 Tb–Si (3.12 Å), 9.2 Ir–Ir (2.87 Å), 9.2 Ir–Si (2.40 Å), 9.2 Tb–Ir (3.21 Å) and 4.6 Si–Si (2.43 Å) bonds per nm², for the two new faces together.", "Another cut of this face gives 2.23 J/m².", "The remaining notes are on the crystal's structure and ground state.", "Learned potentials relaxed some other structures of this formula and put them higher, and DFT didn't calculate them, so one may still be lower."]}, "run_times": {"this_property": ["The learned potential PET-OMat, first guess at the structure, which DFT may not use (5 atoms): 9 s on 4 vCPUs (Intel Xeon).", "The learned potential PET-OMat, screening and relaxations of candidate slabs, 3 runs (at most 112 atoms): from 28 s (1 face) to 2.1 min (13 faces) on 16 vCPUs (AMD EPYC), summing to 3.5 min.", "Our DFT code, r²SCAN relaxation in a fixed cell, 5 runs (cell with vacuum): from 12 s (15 atoms, 81 k-points, 5 steps) to 73 s (40 atoms, 35 k-points, 5 steps) on 16 vCPUs (AMD EPYC), summing to 3.4 min.", "Our DFT code, r²SCAN single point, 4 runs: from 11 s (5 atoms, 14×14×14 k-mesh) to 46 s (5 atoms, 2,548 k-points) on 4 vCPUs (AMD EPYC), summing to 2.1 min.", "Our DFT code, r²SCAN single point, 6 runs: from 18 s (10 atoms, 1,372 k-points) to 78 s (40 atoms, 70 k-points, cell with vacuum) on 16 vCPUs (AMD EPYC), summing to 4.3 min.", "Together these used 3.1 vCPU-hours.", "These runs were for 5 cuts of its faces together."]}}